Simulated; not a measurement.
{"formula": "Cu2HgSnSeS3", "space_group": "Cm", "property": "point defect", "of": {"defect": "Hg vacancy"}, "method": {"name": "r²SCAN supercell at one k-point, searched from several starting structures in PBEsol, corrected for its size, and set against HSE06's band edges", "program": "VASP 6.6.1, with our DFT code for the band edges and the permittivity, and pydefect 0.10.1 for the correction", "known_error": "This sort of defect wasn't checked systematically, but donors' levels deeper than 0.1 eV were 0.4 eV from measured ones on average, and anion vacancies' 0.6 eV; formation energies were 0.5 eV off for Schottky and Frenkel pairs, nearly all in halides, and a like calculation of neutral oxygen vacancies was 0.8 eV off; those tests had no host whose gap r²SCAN closes."}, "notes": ["Charges from +2 to −2 were calculated, in a supercell of 48 atoms whose images lie 10.5 Å apart. There, at one mean-value k-point, away from Γ, VASP relaxed 20 defect structures with PBEsol, and then, with r²SCAN, the best at each charge that the defect held. A relaxation stops, often at its first step in the second functional, once it is predicted to gain under 4 meV more in the first or 8 meV in the second, and that gain is counted. One that runs out of steps may have up to 50 meV left. The size correction (after Kumagai and Oba) uses a static permittivity of 14.2 to 17.0 by axis, from our DFT code's perturbation theory with r²SCAN. That functional gives this crystal next to no gap, so the permittivity is a rough one, from a coarse k-mesh that avoids the points of high symmetry.", "At a charge of 0 or above, the vacancy's holes can bond the anions around it in many ways. So further starting structures brought those anions together, or moved one towards the empty site. The most promising new structures, if any, were also relaxed in r²SCAN, and count where it finds them clearly lower. A still lower one isn't ruled out.", "The remaining notes are on the crystal's structure and ground state.", "r²SCAN puts Cu's and Ag's filled d levels too high, so such a compound's gap is typically 0.6 to 1.1 eV too narrow, and can close."], "caution": "Some of these results are doubtful; see the notes after them.", "values": {"host_band_gap_eV": 0.62, "stable_charges": [0, -1, -2], "transition_levels": [{"charges": "0/-1", "above_valence_band_eV": 0.2, "below_conduction_band_eV": 0.42}, {"charges": "-1/-2", "above_valence_band_eV": 0.2, "below_conduction_band_eV": 0.42, "kind": "shallow acceptor"}], "formation_energy_with_fermi_level_at_valence_band_top_eV": {"0": 1.68, "-1": 1.87, "-2": 2.07}, "formation_energy_with_fermi_level_in_mid_gap_eV": 1.45, "growth_for_these_energies": {"favours_the_defect": "most", "chemical_potentials_from_elements_at_0_K_eV": {"Hg": -0.08}, "in_equilibrium_with": ["the phases into which the crystal would decompose, in its place", "solid HgSe from the Materials Project", "solid SnS from the Materials Project", "solid Sn₂S₃ from the Materials Project", "solid SnSe from the Materials Project"]}, "opposite_growth": {"chemical_potentials_from_elements_at_0_K_eV": {"Hg": 0.0}, "in_equilibrium_with": ["the phases into which the crystal would decompose, in its place", "elemental Hg"], "adds_to_formation_energy_eV": 0.08}}, "structure": {"cell": {"a": 7.993, "b": 7.996, "c": 6.811, "beta": 125.59}, "sites": [["Cu", "4b", 0, 0.2354, 0], ["Hg", "2a", 0.4927, 0, 0.4815], ["Sn", "2a", 0.9855, 0, 0.4834], ["Se", "2a", 0.3779, 0, 0.7762], ["S", "2a", 0.8892, 0, 0.7654], ["S", "4b", 0.351, 0.2607, 0.2053]], "relaxed_in": "r²SCAN", "starting_structure": "a calculated one from the Open Quantum Materials Database"}, "ground_state": {"method": "r²SCAN", "program": "our DFT code", "energy_above_hull_meV_per_atom": 26, "magnetic_order": "none"}, "notes_on_the_results": {"notes": ["Aligned by the mean electrostatic potential, HSE06's valence-band top lies 0.58 eV below r²SCAN's, and its conduction-band bottom 0.01 eV above r²SCAN's, whose gap is 0.04 eV with the supercell's settings. Since its bands meet or nearly do, r²SCAN's edges needn't be the same states as HSE06's, so whatever rests on them is rough. Spin–orbit coupling is left out, and may narrow that gap by up to a few tenths of an eV. Unless it is said below, a deep level stays put while those edges move, so its depth changes by that edge's shift.", "The level (−1/−2) is shallow: no deeper state of its hole was found by a search that began in PBEsol, and a hydrogen-like model with a calculated band mass of 0.96 free-electron masses binds it by roughly 0.2 eV.", "At a charge of −2, its 3 nearest S (at first 2.58 Å away) move about 0.15 Å inwards, and its nearest Se (at first 2.65 Å away) moves about 0.3 Å inwards. At a charge of 0, one Se atom nearby moves 1.0 Å towards the site, and then has 1 S at 2.32 Å, 1 Cu at 2.44 Å and 1 Sn at 2.66 Å.", "These energies put the crystal 26 meV per atom above its competing phases of other formulas, which is within the functional's error, so it is taken as level with them, which narrows the chemical potentials' range or fixes them.", "With so narrow a gap in r²SCAN the bands are far from parabolic, so the band mass is rough, and so is a shallow level's depth. Only the nearest neighbours are listed, so longer bonds may be left out."]}, "run_times": {"this_property": ["Our DFT code, r²SCAN single point (8 atoms, 60 k-points): 6 s on 4 vCPUs (AMD EPYC).", "Our DFT code, HSE06 single point with band energies, 2 runs (8 atoms, 80 k-points): 1.7 min (bands at 5 k-points) and 2.6 min (bands at 2 k-points) on 16 vCPUs (Intel Xeon).", "Our DFT code, HSE06 single point (8 atoms, 80 k-points): 80 s on 16 vCPUs (Intel Xeon).", "Our DFT code, r²SCAN single point with band energies (8 atoms, 5×5×5 k-mesh, bands at 4 k-points): 12 s on 4 vCPUs (AMD EPYC).", "Our DFT code, r²SCAN DFPT permittivity and Born charges with their ground state (8 atoms, 48 k-points): 3.1 min on 16 vCPUs (Intel Xeon).", "Our DFT code, r²SCAN DFPT Γ-point phonons with their ground state (8 atoms, 48 k-points): 11 min on 16 vCPUs (Intel Xeon).", "pydefect, finite-size charge corrections, 13 runs: 2 to 3 s each on 4 vCPUs (AMD EPYC), summing to 27 s.", "Its runs, timed or not, include those on the perfect crystal, and any on an element, but not those behind its hull of competing phases."]}}